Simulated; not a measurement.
{"formula": "ZrO(SO4)", "space_group": "Pnma", "property": "relaxed structure and formation energy", "method": {"name": "r²SCAN", "program": "dft", "known_error": "On oxides and halides in our tests, it missed measured formation enthalpies by 0.07 eV per atom and volumes by 1% on average. Its competing phases and elements may have used any of our builds. Put on one zero, their energies agreed within 0.13 meV per atom in nine of ten, but about one magnetic run in fifty ended in another state."}, "notes": ["The hull is built from a list of measured and predicted phases of these elements, in the same method. Most of those were relaxed by a learned potential and then loosely by DFT, which in a few left the potential's cell as it was.", "In our tests the cohesive energies of 22 transition metals missed by 0.4 eV per atom on average, and a compound carries its elements' errors in proportion.", "A label such as O1 counts that element's sites, in the structure's order.", "The gap in r²SCAN is typically 20 to 30% too narrow, by our tests."], "caution": "Some of these results are doubtful; see the notes after them.", "values": {"formation_energy_eV_per_atom": -2.404, "energy_above_hull_meV_per_atom": 4, "cohesive_energy_eV_per_atom": 5.67, "band_gap_eV": 4.31, "gap_is_direct": true, "least_direct_gap_eV": 4.31, "density_g_per_cm3": 2.99, "volume_Å3_per_atom": 16.15, "magnetic_order": "none", "dimensions_of_bonding": 3, "is_polar": false, "nearest_neighbours_Å": {"S–O": 1.46, "Zr–O": 1.93}, "neighbours": {"Zr": "6 O at 1.93 to 2.26 Å [ZrO₆ octahedron, uneven bonds, angles 84 to 95°]", "S": "4 O (2 at 1.46 and 2 at 1.48 Å)", "O1": "2 Zr at 1.93 Å (180° apart)", "O2": "1 S at 1.48 Å and 1 Zr at 2.11 Å (S–O–Zr 172°)", "O3": "1 S at 1.48 Å and 1 Zr at 2.13 Å (S–O–Zr 163°)", "O4": "1 S at 1.46 Å and 1 Zr at 2.26 Å (S–O–Zr 166°)"}, "shortest_distances_of_other_pairs_Å": {"Zr–Zr": 3.85}, "lowest_mixture_of_other_formulas": [{"formula": "Zr(SO4)2", "space_group": "Pnma", "share_of_atoms": 0.786, "formation_energy_eV_per_atom": -2.044, "structure_is_from": "the Materials Project"}, {"formula": "ZrO2", "space_group": "P2_1/c", "share_of_atoms": 0.214, "formation_energy_eV_per_atom": -3.742, "structure_is_from": "the Materials Project"}], "energy_above_that_mixture_meV_per_atom": 4}, "structure": {"cell": {"a": 11.675, "b": 5.563, "c": 6.964}, "sites": [["Zr", "4c", 0.0607, 0.25, 0.1618], ["S", "4c", 0.3462, 0.25, 0.9733], ["O", "4a", 0, 0, 0], ["O", "4c", 0.2253, 0.25, 0.0348], ["O", "4c", 0.4182, 0.25, 0.1476], ["O", "8d", 0.1318, 0.532, 0.3618]], "relaxed_in": "r²SCAN", "before_relaxation": {"source": "a guess, made by putting other elements into another crystal's structure, and relaxing or resizing it with learned potentials", "space_group": "Pnma", "cell": {"a": 11.707, "b": 5.561, "c": 6.959}, "sites": [["Zr", "4c", 0.0617, 0.25, 0.1611], ["S", "4c", 0.347, 0.25, 0.9743], ["O", "4a", 0, 0, 0], ["O", "4c", 0.2268, 0.25, 0.0391], ["O", "4c", 0.4204, 0.25, 0.1469], ["O", "8d", 0.1324, 0.5317, 0.3622]]}}, "notes_on_the_results": {"notes": ["A learned potential took the relaxation's first steps, and DFT finished it. Its relaxation looked for no distortion of lower symmetry, except any that an order of spins or orbitals brings. A separate calculation of its harmonic phonons, in the same method, gave an imaginary mode. That may mean that the crystal would distort at 0 K. These values are for the structure as given.", "Through its 6 O, Zr shares corners with 2 Zr (Zr–O–Zr 180°) and 4 S. Through its 4 O, S shares corners with 4 Zr.", "The formation energy is relative to ω-Zr (lower in r²SCAN than its usual form), orthorhombic S₈ and O₂ molecules.", "Another structure of this formula, one built by analogy with a form of TiSO₅, in space group C2/c, lies 10 meV per atom above the crystal.", "The relaxed crystal is itself among the listed phases, one built by analogy with a form of TiSO₅.", "No moments survive from a start with parallel spins.", "The band gap is direct, at Γ."]}, "run_times": {"relaxation_and_ground_state": ["The learned potential PET-MAD, first guess at the structure, which DFT may not use (28 atoms): 24 s on 4 vCPUs (AMD EPYC).", "r²SCAN single point (28 atoms, 24 k-points, spin-polarised): 31 s on 4 vCPUs (AMD EPYC).", "r²SCAN single point (28 atoms, 80 k-points): 10 s on 16 vCPUs (AMD EPYC).", "r²SCAN relaxation (28 atoms, 24 k-points, 5 steps): 10 s on 16 vCPUs (AMD EPYC).", "r²SCAN single point with band energies (28 atoms, 24 k-points, bands at 60 k-points): 13 s on 16 vCPUs (AMD EPYC).", "r²SCAN single point with band energies (28 atoms, 24 k-points, bands at 10 k-points): 18 s on 4 vCPUs (AMD EPYC).", "Together these used 14 vCPU-minutes."]}}